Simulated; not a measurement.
{"formula": "Ca6HfO8", "space_group": "Fm-3m", "property": "shifts of the vibrations at Γ with pressure", "method": {"name": "harmonic modes at Γ, from force constants by perturbation theory in r²SCAN, in cells with 2% less and more volume, with the shape and atoms relaxed", "program": "The DFT code, with our own scripts for the modes and their slopes", "known_error": "In our tests on 14 insulators without moments, half of 62 measured slopes, all under 10 cm⁻¹ per GPa, were met within 0.4, and nine in ten within 1.1."}, "notes": ["A Grüneisen parameter is −d ln ν/d ln V, and a slope is that times the frequency over the bulk modulus, both at zero pressure and 0 K.", "In our tests, two codes' Grüneisen parameters differed by up to 0.15 for lines above 170 cm⁻¹, and mostly by up to 0.4 for those from 90 to 150, and none under 90 was compared. For a line near 90 cm⁻¹ that pressure softens fast, they were −5.9 and −4.4.", "Polar modes are taken at their transverse frequencies.", "The values leave out spin–orbit coupling.", "The remaining notes are on the crystal's structure and ground state.", "The gap in r²SCAN is typically 20 to 30% too narrow, by our tests."], "values": {"highest_mode_slope_cm-1_per_GPa": 2.7, "highest_mode_gruneisen_parameter": 0.48, "least_gruneisen_parameter_of_modes_from_50_cm-1": 0.48, "modes": [{"frequency_cm-1": 122, "symmetry": "T2u", "allowed_in": "neither Raman nor infrared", "gruneisen_parameter": 1.6, "slope_cm-1_per_GPa": 1.8, "kinetic_energy_and_motion": "Ca 97%"}, {"frequency_cm-1": 147, "symmetry": "T1u", "allowed_in": "infrared", "gruneisen_parameter": 0.7, "slope_cm-1_per_GPa": 0.9, "kinetic_energy_and_motion": "Hf 51%, Ca 44%"}, {"frequency_cm-1": 197, "symmetry": "Eu", "allowed_in": "neither Raman nor infrared", "gruneisen_parameter": 1.99, "slope_cm-1_per_GPa": 3.6, "kinetic_energy_and_motion": "Ca 100%"}, {"frequency_cm-1": 216, "symmetry": "T2u", "allowed_in": "neither Raman nor infrared", "gruneisen_parameter": 1.59, "slope_cm-1_per_GPa": 3.1, "kinetic_energy_and_motion": "Ca 94%"}, {"frequency_cm-1": 272, "symmetry": "T1u", "allowed_in": "infrared", "gruneisen_parameter": 1.11, "slope_cm-1_per_GPa": 2.8, "kinetic_energy_and_motion": "Ca 86%"}, {"frequency_cm-1": 291, "symmetry": "T1u", "allowed_in": "infrared", "gruneisen_parameter": 2.65, "slope_cm-1_per_GPa": 7.1, "kinetic_energy_and_motion": "Ca 55%, O 45%"}, {"frequency_cm-1": 299, "symmetry": "T1g", "allowed_in": "neither Raman nor infrared", "gruneisen_parameter": 2.35, "slope_cm-1_per_GPa": 6.4, "kinetic_energy_and_motion": "O 100%; turns HfO₆ groups"}, {"frequency_cm-1": 307, "symmetry": "T2u", "allowed_in": "neither Raman nor infrared", "gruneisen_parameter": 2.42, "slope_cm-1_per_GPa": 6.8, "kinetic_energy_and_motion": "O 91%; bends HfO₆ groups"}, {"frequency_cm-1": 327, "symmetry": "T1u", "allowed_in": "infrared", "gruneisen_parameter": 2.09, "slope_cm-1_per_GPa": 6.2, "kinetic_energy_and_motion": "O 68%, Ca 31%"}, {"frequency_cm-1": 341, "symmetry": "T2g", "allowed_in": "Raman", "gruneisen_parameter": 1.71, "slope_cm-1_per_GPa": 5.4, "kinetic_energy_and_motion": "O 100%"}, {"frequency_cm-1": 383, "symmetry": "T1u", "allowed_in": "infrared", "gruneisen_parameter": 0.75, "slope_cm-1_per_GPa": 2.6, "kinetic_energy_and_motion": "O 50%, Ca 37%"}, {"frequency_cm-1": 389, "symmetry": "A2u", "allowed_in": "neither Raman nor infrared", "gruneisen_parameter": 0.96, "slope_cm-1_per_GPa": 3.4, "kinetic_energy_and_motion": "Ca 100%"}, {"frequency_cm-1": 448, "symmetry": "T1u", "allowed_in": "infrared", "gruneisen_parameter": 0.62, "slope_cm-1_per_GPa": 2.5, "kinetic_energy_and_motion": "O 95%; stretches Hf–O antisymmetrically"}, {"frequency_cm-1": 458, "symmetry": "Eg", "allowed_in": "Raman", "gruneisen_parameter": 0.68, "slope_cm-1_per_GPa": 2.8, "kinetic_energy_and_motion": "O 100%; stretches Hf–O antisymmetrically"}, {"frequency_cm-1": 492, "symmetry": "T2g", "allowed_in": "Raman", "gruneisen_parameter": 1.07, "slope_cm-1_per_GPa": 4.8, "kinetic_energy_and_motion": "O 100%; bends HfO₆ groups"}, {"frequency_cm-1": 617, "symmetry": "A1g", "allowed_in": "Raman", "gruneisen_parameter": 0.48, "slope_cm-1_per_GPa": 2.7, "kinetic_energy_and_motion": "O 100%; stretches Hf–O symmetrically"}], "bulk_modulus_GPa": 109}, "structure": {"cell": {"a": 9.529}, "sites": [["Ca", "24d", 0, 0.25, 0.25], ["Hf", "4a", 0, 0, 0], ["O", "8c", 0.25, 0.25, 0.25], ["O", "24e", 0.2202, 0, 0]], "relaxed_in": "r²SCAN", "starting_structure": "a calculated one from the Materials Project"}, "ground_state": {"method": "r²SCAN", "program": "dft", "energy_above_hull_meV_per_atom": 12, "magnetic_order": "none"}, "notes_on_the_results": {"notes": ["A separate calculation of its harmonic spectrum, by frozen waves, found no imaginary mode at its own wavevectors."]}, "run_times": {"this_property": ["r²SCAN relaxation in a fixed cell, 3 runs (15 atoms, 6×6×6 k-mesh): from 7 s (1 step) to 8 s (3 steps) on 16 vCPUs (AMD EPYC), summing to 22 s.", "r²SCAN DFPT Γ-point phonons with their ground state, 3 runs (15 atoms, 4×4×4 k-mesh): 21 to 24 s each on 16 vCPUs (AMD EPYC), summing to 69 s.", "Together these used 24 vCPU-minutes."]}}